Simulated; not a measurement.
{"formula": "Fe4CoIr", "space_group": "C2/m", "property": "electric field gradients and quadrupole couplings", "method": {"name": "r²SCAN", "program": "dft", "known_error": "These runs use the DFT code's usual PAW data, as the ground state did."}, "notes": ["The gradients are for atoms at rest. Vzz is the tensor's principal value of largest size. A coupling is the size of eQVzz/h, for the isotope's tabulated quadrupole moment Q (Stone, IAEA, INDC(NDS)-0833, 2021). A site's number counts its element's sites in the structure's order.", "Spin–orbit coupling is left out, which can move the gradients at and beside Ir. In our tests it moved some heavy elements' by next to nothing, and Bi's in Bi₂Se₃ by over half.", "The gradients are those of the magnetic state, whose order, uneven filling of the orbitals or slight distortion can give a site a gradient or an asymmetry that the structure's symmetry forbids. Where it makes a site's atoms differ, the largest is given. An NQR line leaves out the hyperfine field of that order, which would split it.", "The remaining notes are on the crystal's structure and ground state.", "r²SCAN puts the magnetic metals Cr, Fe and Co too low in energy beside many of their compounds, so one that has been made can seem unstable, most of all where that element is among its competing phases.", "The magnetic orders were compared without spin–orbit coupling, which is strong on Ir, and can change which is lowest.", "r²SCAN can give a metal moments that are too large, or that the real one lacks, and can choose the wrong order."], "caution": "Some of these results are doubtful; see the notes after them.", "structure": {"cell": {"a": 9.274, "b": 2.893, "c": 5.783, "beta": 107.93}, "sites": [["Fe", "4i", 0.3311, 0, 0.6755], ["Fe", "4i", 0.3339, 0, 0.1578], ["Co", "2a", 0, 0, 0], ["Ir", "2c", 0, 0, 0.5]], "relaxed_in": "r²SCAN", "starting_structure": "a calculated one from the Alexandria database"}, "values": {"sites": {"Fe1": {"Vzz_1e21_V_per_m2": 1.62, "asymmetry": 0.94}, "Fe2": {"Vzz_1e21_V_per_m2": 1.56, "asymmetry": 0.57}, "Co": {"Vzz_1e21_V_per_m2": -0.35, "asymmetry": 0.65, "isotope": "59Co", "quadrupole_coupling_size_MHz": 3.6, "highest_NQR_line_MHz": 0.738}, "Ir": {"Vzz_1e21_V_per_m2": -1.63, "asymmetry": 0.73, "Vzz_axis": "along b", "isotope": "191Ir", "quadrupole_coupling_size_MHz": 32.2, "highest_NQR_line_MHz": 17.4}}}, "ground_state": {"method": "r²SCAN", "program": "dft", "energy_above_hull_meV_per_atom": 13, "magnetic_order": "ferromagnetic"}, "notes_on_the_results": {"notes": ["By Löwdin's projections in the DFT code, Ir's d orbitals hold 8.14 electrons, and dxy + dx²−y² − (dxz + dyz)/2 − dz² is +0.04, with z along the axis of Vzz. These counts move charge from anions to cations, so they compare only between sites with like neighbours, and to about 0.03 electron. A positive imbalance makes Vzz more positive, but uneven p orbitals, which aren't counted, often outweigh it.", "The gradient at Ir is less sure than the known error says.", "At Fe1, Fe2 and Co, a coarser mesh of k-points may change the gradient by up to a quarter, or by 0.04 × 10²¹ V/m² where it is small.", "Where the asymmetry is near 1, Vzz's sign and axis say little."]}, "run_times": {"this_property": ["r²SCAN single point with electric field gradients (6 atoms, 5,670 k-points, spin-polarised): 1.8 min on 16 vCPUs (Intel Xeon).", "r²SCAN single point with electric field gradients on a coarser k-mesh as a check (6 atoms, 2,940 k-points, spin-polarised): 93 s on 16 vCPUs (Intel Xeon).", "r²SCAN single point (6 atoms, 1,152 k-points, spin-polarised): 44 s on 16 vCPUs (AMD EPYC).", "Together these used 65 vCPU-minutes."]}}